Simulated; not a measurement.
{"formula": "YCoRu", "space_group": "Imma", "property": "optical response and colour of a metal", "method": {"name": "r²SCAN", "program": "dft", "known_error": "In our tests on 21 metals, its reflectance near 633 nm missed the measured one by 4 percentage points in the median, but by 19 to 28 in copper, TiN and AuAl₂, and in an earlier test by 38 in VN."}, "notes": ["The spectrum is that of independent particles, without local fields or spin–orbit coupling. The free electrons' damping isn't calculated, but taken as 0.1 eV. The transitions between bands are smeared by 0.1 eV, and their lifetimes, which would smooth peaks and dips, are left out.", "A reflectance is a flat surface's at normal incidence, and the colour is that of its mirror reflection in daylight. They and ε are means over polarisations. The film is free-standing and has that mean ε, and the sunlight is AM1.5G. The sphere is far smaller than the wavelength, and a value for a range is a mean over photon energy.", "These are the figures of the magnetic order that is given, and can change much with that order. The plasma energy and colour can be far off if the moments are false.", "The lowest plasmon is taken as the first energy at which ε₁ rises through zero with an ε₂ under 2, or under 5 if that zero is sharp. The strongest peak of energy loss can lie far higher. Over 8 eV ε₁ often grazes zero, so the plasmon can be many eV wide, and another zero could have counted. Its energy hasn't been tested against measurement.", "The remaining notes are on the crystal's structure and ground state.", "r²SCAN puts the magnetic metals Cr, Fe and Co too low in energy beside many of their compounds, so one that has been made can seem unstable, most of all where that element is among its competing phases.", "r²SCAN can give a metal moments that are too large, or that the real one lacks, and can choose the wrong order."], "structure": {"cell": {"a": 5.237, "b": 5.36, "c": 7.167}, "sites": [["Y", "4e", 0, 0.25, 0.6209], ["Co", "4a", 0, 0, 0], ["Ru", "4c", 0.25, 0.25, 0.25]], "relaxed_in": "r²SCAN", "starting_structure": "a calculated one from the Alexandria database"}, "values": {"unscreened_plasma_energy_of_free_electrons_eV": 3.8, "least_unscreened_plasma_energy_over_polarisations_eV": 3.1, "polarisation_of_plasmon_and_onset": "along a", "lowest_plasmon_eV": 9.42, "interband_onset_eV": null, "reflectance_percent": {"450 nm": 57, "550 nm": 62, "633 nm": 63, "650 nm": 64}, "permittivity_at_633_nm": {"ε1": -5.6, "ε2": 29}, "interband_ε2": {"0.5 eV": 56, "0.75 eV": 56, "1 eV": 47, "1.25 eV": 43, "1.5 eV": 37, "2 eV": 28, "3 eV": 17, "5 eV": 7.7}, "plasmonic_quality_−ε1/ε2_at_633_nm": 0.2, "colour_CIELAB": {"L*": 83, "a*": 1, "b*": 4, "C*": 4}, "sunlight_absorbed_by_an_opaque_piece_percent": 37, "daylight_through_a_10_nm_film_percent": 18, "width_of_hyperbolic_range_eV": 0.0, "absorption_of_a_small_sphere_in_water_um2_per_um3": {"400 to 700 nm": 13, "700 to 1350 nm": 3.5}, "mean_interband_ε2_from_800_to_2500_nm": 48}, "ground_state": {"method": "r²SCAN", "program": "dft", "energy_above_hull_meV_per_atom": 7, "magnetic_order": "antiferromagnetic"}, "notes_on_the_results": {"notes": ["The free electrons' plasma energy is 3.80 eV (4.3 along a, 3.1 along b and 3.9 along c). The plasmon is given for light polarised along a, where the crystal conducts best. That polarisation's ε₁ first rises through zero at 0.56 eV, but with an ε₂ of 70 that is too damped to count as a plasmon. The lowest zero that is sharp, or has little loss, is the plasmon at 9.42 eV.", "For light polarised along a, the ε₂ of the transitions between bands is already over 1 at 0.3 eV, the lowest energy that is looked at, so no onset is given. A clear window, in which it stays under 1 just above the plasmon, is looked for only where the plasmon lies under 5 eV.", "At 633 nm, by axis, ε is −13 + 27i along a, 0.88 + 28i along b and −4.6 + 31i along c. Depending on the polarisation, it reflects 68% along a, 58% along b and 63% along c, a contrast of 10 points.", "The absorption of a small sphere of it in water has no strong, clear peak between 0.5 and 5 eV, but rises to 70 μm² per μm³ by 5 eV. The sphere's plasmon needs ε₁ near −3.5 and a small ε₂.", "From 1.17 eV to 2.02 eV, ε₁ is negative for one polarisation and positive for another, and that is the widest of several such stretches. But to count as hyperbolic it has to be larger in size than ε₂ in both, and no such range is 0.05 eV wide. Within that stretch it comes nearest at 1.64 eV, where ε is −10 + 42i along a, 5.0 + 30i along b and 1.5 + 34i along c."]}, "run_times": {"this_property": ["r²SCAN single point with independent-particle optics (6 atoms, 10×10×10 k-mesh, 106 bands, k·p interpolation between the k-points, spin-polarised): 90 s on 16 vCPUs (AMD EPYC)."]}}